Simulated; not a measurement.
{"formula": "NaGdTi2O6", "space_group": "Pmn2_1", "property": "refractive index and optical absorption", "method": {"name": "r²SCAN by independent particles, moved to HSE06's gap, without excitons, local fields, phonons or spin–orbit coupling", "program": "dft", "known_error": "We have no test on magnets, and in our tests on 54 other crystals with direct gaps over 1.2 eV, it missed the refractive index measured below the gap by 3% on average."}, "notes": ["In a magnet one shift for all transitions is crude, and those within an ion's own shell, which colour many such crystals, are missing. r²SCAN misplaces the f levels of Gd, so the transitions from or to them are unreliable.", "The onsets share the error of HSE06's gap. In our tests on 25 oxides of early transition metals to which it gave 2 to 4 eV, HSE06 missed the measured gap, mostly an edge of absorption, by 0.4 eV on average, and was usually too wide.", "The remaining notes are on the crystal's structure and ground state.", "The gap in r²SCAN is typically 20 to 30% too narrow, by our tests.", "r²SCAN can choose the wrong magnetic order, or give one to a crystal that really has none."], "caution": "The crystal's structure or ground state is in some doubt; see the notes after the results.", "structure": {"cell": {"a": 7.603, "b": 5.49, "c": 5.33}, "sites": [["Na", "2a", 0, 0.2197, 0], ["Gd", "2a", 0, 0.6868, 0.4839], ["Ti", "4b", 0.2474, 0.2361, 0.4848], ["O", "2a", 0, 0.2696, 0.5727], ["O", "2a", 0, 0.7718, 0.9108], ["O", "4b", 0.2035, 0.9493, 0.3027], ["O", "4b", 0.2126, 0.4613, 0.2186]], "relaxed_in": "r²SCAN", "starting_structure": "a calculated one from the Materials Project"}, "values": {"refractive_index_at_long_wavelengths": 2.24, "electronic_permittivity": 5.0, "refractive_index_at_589_nm": 2.32, "refractive_index_at_589_nm_by_polarisation": {"along a": 2.32, "along b": 2.35, "along c": 2.29}, "birefringence_at_long_wavelengths": 0.055, "birefringence_at_589_nm": 0.064, "abbe_number": 20, "onset_of_direct_absorption_at_1_per_μm_eV": 4.11, "onset_above_band_gap_eV": 0.12, "onset_of_direct_absorption_at_10_per_μm_eV": 4.44, "direct_absorption_at_589_nm_per_μm": 0, "efficiency_of_an_ideal_solar_cell_0.5_μm_thick_by_direct_absorption_percent": 0.0}, "ground_state": {"method": "r²SCAN", "program": "dft", "energy_above_hull_meV_per_atom": 26, "magnetic_order": "ferromagnetic", "kind_of_order_is_decided_in_this_method": false}, "notes_on_the_results": {"notes": ["Every transition is moved up by 1.13 eV, which makes the least direct gap 4.06 eV, as in HSE06. The band gap in HSE06 is 3.99 eV, and without phonons nothing is absorbed between the two.", "The transition across r²SCAN's least direct gap, at Γ, is forbidden or nearly so: its Kane energy 2|p|²/m is under 0.01 eV. The first transition at that point whose mean Kane energy is 1 eV or more lies 0.09 eV higher.", "The polarisations' onsets lie close together: their spread, from where one reaches 1 per μm to where all do, is 0.06 eV.", "Up to 11 eV, the mean ε₂, smoothed by 0.1 eV, has peaks of 8.7 at 5.9 eV and 4.8 at 9.7 eV.", "The remaining notes are on the crystal's structure and ground state.", "The crystal lies 26 meV per atom above another structure of this formula, one from our own calculations in space group Pmc2_1.", "The magnetic order is undecided, since the lowest states are too close to rank with confidence."]}, "run_times": {"this_property": ["HSE06 single point with band energies (20 atoms, 32 k-points, bands at 4 k-points, spin-polarised): 98 s on 16 vCPUs (AMD EPYC).", "r²SCAN single point with independent-particle optics (20 atoms, 200 k-points, 100-point k-mesh for the optics, 191 bands, k·p interpolation between the k-points, spin-polarised): 1.9 min on 16 vCPUs (Intel Xeon).", "r²SCAN single point with independent-particle optics (20 atoms, 200 k-points, 1 k-point for the optics, 74 empty bands, spin-polarised): 2.1 min on 16 vCPUs (Intel Xeon).", "Together these used 91 vCPU-minutes."]}}